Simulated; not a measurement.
{"formula": "SrPdRhO6", "space_group": "P312", "property": "effective masses", "method": {"name": "r²SCAN without spin–orbit coupling or phonons, as the bare bands' conductivity masses, averaged over each edge's carriers at 300 K", "program": "The DFT code and BoltzTraP2 26.3.1"}, "notes": ["A carrier's mass is the harmonic mean over directions.", "The distance to the next band is the least at one k-point, among the states within 0.1 eV of the edge.", "The moments are held in their order, which a real crystal may have lost at 300 K. Another order, even of nearly the same energy, can halve or double a heavy mass.", "Values are capped at 50 mₑ. A heavier mass is only rough, and the interpolation's noise can make it far too light.", "The remaining notes are on the crystal's structure and ground state.", "r²SCAN can choose the wrong magnetic order, or give one to a crystal that really has none."], "caution": "Some of these results are doubtful; see the notes after them.", "values": {"electron_mass_mₑ": 16, "electron_masses_by_direction_mₑ": {"in the ab plane": 10, "along c": "over 50"}, "electron_density_of_states_mass_mₑ": 12, "effective_density_of_conduction_states_at_300_K_per_cm3": 1.1e+21, "distance_to_the_next_conduction_band_of_its_spin_eV": 0.22, "hole_mass_mₑ": 1.7, "hole_masses_by_direction_mₑ": {"in the ab plane": 1.1, "along c": "over 50"}, "hole_density_of_states_mass_mₑ": 3.9, "effective_density_of_valence_states_at_300_K_per_cm3": 1.9e+20, "distance_to_the_next_valence_band_of_its_spin_eV": 0.14}, "structure": {"cell": {"a": 5.173, "c": 5.366}, "sites": [["Sr", "1a", 0, 0, 0], ["Pd", "1d", "1/3", "2/3", 0.5], ["Rh", "1f", "2/3", "1/3", 0.5], ["O", "6l", 0.3755, 0.0073, 0.6998]], "relaxed_in": "r²SCAN", "starting_structure": "a calculated one from the Alexandria database"}, "ground_state": {"method": "r²SCAN", "program": "dft", "energy_above_hull_meV_per_atom": 72, "magnetic_order": "antiferromagnetic"}, "notes_on_the_results": {"notes": ["Electrons: 10.5 mₑ in the ab plane and 650 along c, with a harmonic mean of 15.7. Their density-of-states mass, with all bands and valleys, is 12.5 mₑ. At the edge's own wavevector, the next band of its spin lies 0.28 eV higher. Among the states within 0.1 eV of the edge, that vertical distance falls to about 0.22 eV.", "Holes: 1.14 mₑ in the ab plane and 210 along c, with a harmonic mean of 1.70. Their density-of-states mass, with all bands and valleys, is 3.85 mₑ. At the edge's own wavevector, the next band of its spin lies 0.25 eV lower. Among the states within 0.1 eV of the edge, that vertical distance falls to about 0.14 eV.", "The gap of these bands, 0.33 eV, is well under HSE06's, 1.05, but HSE06 can overstate the gaps of such compounds, so either may be the nearer.", "The real crystal may be a metal, without these band edges.", "The magnetic cell is twice as large as the crystal's primitive cell. That folds the bands, so the next band can be the same one, brought from another wavevector.", "The remaining notes are on the crystal's structure and ground state.", "Without a U, the gap in r²SCAN of a compound with moments on an open d shell can be several times too narrow.", "The ground state leaves out spin–orbit coupling, which is strong on Rh, and can change or remove the moments, and with them the order and any gap."], "on_the_method": {"known_error": "We have no test on magnets or on bands as narrow as its electrons', whose masses depend strongly on the functional, and whose real carriers often hop as small polarons."}}, "run_times": {"this_property": ["r²SCAN single point with band energies, 6 runs (18 atoms, 500 k-points, spin-polarised): from 28 s (bands at 1 k-point) to 2.4 min (bands at 320 k-points) on 16 vCPUs (Intel Xeon), summing to 7.2 min.", "BoltzTraP2, band interpolation and Boltzmann transport (18 atoms, 14 bands, 182 irreducible k-points): 6 s on 4 vCPUs (AMD EPYC).", "Together these used 1.9 vCPU-hours."]}}